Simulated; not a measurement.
{"formula": "Ba2ZnSbP", "space_group": "P2_1/m", "property": "relaxed structure and formation energy", "method": {"name": "r²SCAN+rVV10", "program": "dft", "known_error": "On compounds with a large volume per atom in our tests, it missed measured formation enthalpies by 0.06 eV per atom and volumes by 1.7% on average. Its competing phases and elements may have used any of our builds. Put on one zero, their energies agreed within 0.13 meV per atom in nine of ten, but about one magnetic run in fifty ended in another state."}, "notes": ["A learned potential took the relaxation's first steps, and DFT finished it. No distortion of lower symmetry was looked for, except any that an order of spins or orbitals brings, so the crystal may be unstable against one.", "The values with spin–orbit coupling rest on a further run, with no atom moved. All the others leave it out.", "The hull is built from a list of measured and predicted phases of these elements, in the same method. Most of those were relaxed by a learned potential and then loosely by DFT, which in a few left the potential's cell as it was.", "A label such as Ba1 counts that element's sites, in the structure's order.", "Our list of phases has no other structure of this formula, so none was compared.", "Without spin–orbit coupling, a narrow gap in r²SCAN+rVV10 of a compound of Sb, Te, Hg or Tl can be too wide as well as too narrow."], "caution": "Some of these results are doubtful; see the notes after them.", "values": {"formation_energy_eV_per_atom": -1.086, "energy_above_hull_meV_per_atom": 8, "cohesive_energy_eV_per_atom": 3.58, "band_gap_eV": 0.63, "gap_is_direct": false, "least_direct_gap_eV": 0.64, "density_g_per_cm3": 4.87, "volume_Å3_per_atom": 33.59, "magnetic_order": "none", "formation_energy_with_spin_orbit_eV_per_atom": -1.087, "band_gap_with_spin_orbit_eV": 0.6, "least_direct_gap_with_spin_orbit_eV": 0.62, "dimensions_of_bonding": 3, "is_polar": false, "nearest_neighbours_Å": {"Zn–P": 2.26, "Zn–Sb": 2.7, "Ba–P": 3.06}, "neighbours": {"Ba1": "2 P at 3.15 Å (93° apart), 3 Zn (1 at 3.59 and 2 at 3.69 Å) and 3 Sb (2 at 3.66 and 1 at 3.86 Å) [1 more Sb at 4.06 Å]", "Ba2": "3 P (1 at 3.06 and 2 at 3.19 Å), 1 Zn at 3.59 Å and 2 Sb at 3.75 Å [1 more Sb at 4.02 Å]", "Zn": "1 P at 2.26 Å and 2 Sb at 2.70 Å", "Sb": "2 Zn at 2.70 Å (116° apart) and 5 Ba (2 at 3.66, 2 at 3.75 and 1 at 3.86 Å) [2 more Ba at 4.02 to 4.06 Å]", "P": "1 Zn at 2.26 Å and 5 Ba (1 at 3.06, 2 at 3.15 and 2 at 3.19 Å) [PZnBa₅ octahedron, angles 84 to 99°]"}, "lowest_mixture_of_other_formulas": [{"formula": "Ba2ZnP2", "space_group": "Ibam", "share_of_atoms": 0.5, "formation_energy_eV_per_atom": -1.114, "structure_is_by_analogy": true}, {"formula": "Ba2ZnSb2", "space_group": "Ibam", "share_of_atoms": 0.5, "formation_energy_eV_per_atom": -1.075, "structure_is_from": "the Materials Project"}], "energy_above_that_mixture_meV_per_atom": 8}, "structure": {"cell": {"a": 7.73, "b": 4.583, "c": 9.902, "beta": 106.8}, "sites": [["Ba", "2e", 0.1944, 0.25, 0.396], ["Ba", "2e", 0.2333, 0.25, 0.9665], ["Zn", "2e", 0.5196, 0.25, 0.7391], ["Sb", "2e", 0.6732, 0.25, 0.3034], ["P", "2e", 0.8245, 0.25, 0.8259]], "relaxed_in": "r²SCAN+rVV10", "before_relaxation": {"source": "a calculated one from the Alexandria database", "space_group": "P2_1/m", "cell": {"a": 7.861, "b": 4.627, "c": 10.031, "beta": 107.15}, "sites": [["Ba", "2e", 0.1955, 0.25, 0.3949], ["Ba", "2e", 0.2302, 0.25, 0.9669], ["Zn", "2e", 0.5183, 0.25, 0.74], ["Sb", "2e", 0.6765, 0.25, 0.303], ["P", "2e", 0.8233, 0.25, 0.8258]]}}, "notes_on_the_results": {"notes": ["With a gap as narrow as this crystal's, r²SCAN+rVV10 can put the wrong valley lowest, as it does in Ge.", "Through its 2 P, Ba1 shares an edge with 1 Ba, and corners with 6 Ba (Ba–P–Ba 93 to 170°). Through its 3 P, Ba2 shares edges with 3 Ba, and corners with 6 Ba (Ba–P–Ba 92 to 170°). That count leaves out Zn and Sb.", "The formation energy is relative to bcc Ba, hcp Zn, rhombohedral Sb and black P (measured enthalpies usually start from red P or else from white P, which lies higher).", "No moments survive from a start with parallel spins.", "The band gap is indirect, from Γ to a point near k = (0.3, 0.46, −0.18). The least direct gap lies at Γ. Here k is in the reciprocal axes of the conventional cell."]}, "run_times": {"relaxation_and_ground_state": ["The learned potential PET-MAD, first guess at the structure, which DFT may not use (10 atoms): 16 s on 4 vCPUs (AMD EPYC).", "r²SCAN+rVV10 single point, 2 runs (10 atoms): 13 s (36 k-points) and 21 s (32 k-points, spin-polarised) on 4 vCPUs (AMD EPYC).", "r²SCAN+rVV10 single point, 2 runs (10 atoms): 7 s (120 k-points) and 9 s (128 k-points) on 16 vCPUs (AMD EPYC).", "r²SCAN+rVV10 relaxation (10 atoms, 60 k-points, 5 steps): 10 s on 16 vCPUs (AMD EPYC).", "r²SCAN+rVV10 single point with band energies, 2 runs (10 atoms, 72 k-points): 7 s (bands at 20 k-points) and 14 s (bands at 119 k-points) on 16 vCPUs (AMD EPYC).", "r²SCAN+rVV10 single point with band energies (10 atoms, 72 k-points, bands at 15 k-points): 15 s on 4 vCPUs (AMD EPYC).", "r²SCAN+rVV10+SOC single point with band energies (10 atoms, 36 k-points, bands at 13 k-points): 14 s on 16 vCPUs (AMD EPYC).", "Together these used 21 vCPU-minutes."]}}